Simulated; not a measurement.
{"formula": "NiZn5", "space_group": "Amm2", "property": "orbital make-up of the electronic states", "method": {"name": "r²SCAN, with Löwdin's projections of the states", "program": "our DFT code", "known_error": "In our tests on 61 crystals, our DFT code and VASP agreed within 0.05 eV on a centre and 1 point on a share nine times in ten, but another choice of orbitals often changes a share by 10 to 60% of itself, and typically moves a centre by 0.1 eV, or by 0.3 for an early metal's d and 0.7 for a metal's p."}, "notes": ["Our DFT code projects the states on free atoms' orbitals, made orthogonal by Löwdin's method, and our own script averages over energy, so counts and shares are approximate.", "A shell's centre is the mean energy of the middle 80% of its filled states, over all its element's atoms, and its marks are the means around their 10% and 90% points. Its count includes its share of the bonds, so a formally empty shell has one too.", "In our tests against measurement (in arXiv:1505.05245 and arXiv:2007.11150), r²SCAN put the d states of Zn and Cd 1.6 to 3.2 eV too high.", "Energies are from the Fermi level, and states are counted down to −12 eV, or −17 for Zn 3d. A shell may have gaps between its marks, so its centre is a mean and needn't be a level. Weight in a distant band can pull a mark far out, and the centre too.", "Densities of states are of both spins, and are converged to about 5%, except beside narrow peaks and in dips. Those at the Fermi level are averaged over about 0.1 eV, so beside a steep edge they take in its tail."], "caution": "Some of these results are doubtful; see the notes after them.", "values": {"filled_shells": {"Ni 3d": {"electrons_per_atom": 9.1, "centre_eV": -1.73, "lower_mark_eV": -3.1, "upper_mark_eV": -0.8}, "Zn 3d": {"electrons_per_atom": 10.0, "centre_eV": -7.88, "lower_mark_eV": -8.6, "upper_mark_eV": -7.2}}, "states_at_the_fermi_level_per_eV_per_atom": 0.32, "mean_states_per_eV_per_atom_in_ranges_from_the_fermi_level": {"−1.5 to 0 eV": 0.57, "−0.3 to 0 eV": 0.35, "0 to 0.3 eV": 0.31, "0 to 1.5 eV": 0.21}, "shares_at_the_fermi_level_percent": {"Ni 3d": 34, "Zn 3d": 2, "the rest": 64}, "states_at_the_fermi_level_per_eV_per_atom_of_its_element": {"Ni 3d": 0.64, "Zn 3d": 0.007}}, "structure": {"cell": {"a": 4.193, "b": 2.687, "c": 14.035}, "sites": [["Ni", "2a", 0, 0, 0], ["Zn", "2a", 0, 0, 0.3429], ["Zn", "2a", 0, 0, 0.6564], ["Zn", "2b", 0.5, 0, 0.1063], ["Zn", "2b", 0.5, 0, 0.4494], ["Zn", "2b", 0.5, 0, 0.7759]], "relaxed_in": "r²SCAN", "starting_structure": "a calculated one from the Alexandria database"}, "ground_state": {"method": "r²SCAN", "program": "our DFT code", "energy_above_hull_meV_per_atom": 74, "magnetic_order": "none"}, "notes_on_the_results": {"notes": ["Within 1.5 eV of the Fermi level the density of states, per eV and atom and averaged over about 0.1 eV, is highest (1.08) at −1.10 eV. It stays above half of that from −2.53 to −0.88 eV, which reaches beyond those 1.5 eV. Within 1.5 eV of the Fermi level it is lowest (0.16) at +1.15 eV.", "The rest of the states lies in shells that aren't named, such as most elements' outer s, or in no orbital, as between the atoms. At the Fermi level it is so large that the named shells are a poor description. Most metals' empty p shells aren't projected on, so their neighbours' counts and shares take in part of that weight.", "The remaining notes are on the crystal's structure and ground state.", "Another structure of this formula, one from Alexandria in space group P-62m, lies 16 meV per atom below the crystal."]}, "run_times": {"this_property": ["Our DFT code, r²SCAN single point with density of states (6 atoms, 1,521 k-points, 10,000-point k-mesh for the density of states): 1.7 min on 16 vCPUs (Intel Xeon)."]}}